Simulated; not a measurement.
{"material": "amorphous Si₇₄Al₂₆ oxynitride with 37% N", "nominal_atomic_percent": {"Al": 10.09, "N": 22.65, "O": 38.56, "Si": 28.7}, "how_its_cells_were_made": "The learned potential PET-MAD-S 1.6 cooled 6 melts of about 99 atoms (starting temperature 3900 to 4100 K) at 85 to 91 K/ps, with its pressure corrected to DFT's, to 45% of their starting temperature, and then to 300 K in a few ps. VASP, in r²SCAN+rVV10 without spin, then relaxed each glass's atoms and volume at 0 K. Springs kept the hot anions from pairing. So fast a quench leaves more disorder than a real glass has, and the composition may really crystallise or unmix.", "cell": "Number 2 of 6. One cell's values scatter about the glass's.", "atoms_in_the_cell": {"Al": 10, "N": 22, "O": 38, "Si": 28}, "structure": {"method": "A learned potential's quench, last relaxed in r²SCAN+rVV10 by our DFT code.", "cubic_cell_side_angstrom": 10.502, "positions_angstrom": {"Al": [[5.79, 5.0, 2.74], [7.78, 2.4, 9.4], [6.99, 0.02, 7.13], [2.95, 6.66, 7.6], [8.41, 0.54, 4.59], [5.96, 10.31, 1.35], [5.71, 10.2, 4.31], [4.26, 7.97, 3.26], [3.23, 5.76, 4.58], [6.66, 2.35, 3.26]], "N": [[7.23, 9.11, 0.79], [6.38, 3.43, 1.67], [5.9, 8.42, 4.04], [7.29, 6.0, 1.78], [6.03, 2.85, 9.37], [0.35, 3.3, 4.55], [1.77, 5.55, 3.49], [0.12, 1.29, 8.74], [9.8, 0.54, 5.84], [6.8, 0.59, 5.44], [10.28, 7.23, 2.32], [5.36, 7.09, 0.04], [9.07, 4.48, 2.5], [1.77, 3.0, 7.08], [1.46, 5.33, 0.89], [3.16, 3.72, 4.66], [3.65, 9.3, 9.86], [1.61, 3.53, 9.79], [2.83, 7.59, 1.82], [1.88, 2.88, 2.25], [4.89, 1.09, 0.54], [8.49, 7.19, 4.05]], "O": [[3.82, 9.53, 6.9], [6.21, 0.72, 2.87], [8.36, 1.11, 10.4], [9.3, 7.1, 7.09], [8.06, 1.31, 7.87], [3.94, 3.72, 0.69], [1.46, 7.46, 7.22], [4.49, 7.55, 8.04], [8.4, 3.86, 10.28], [6.54, 6.11, 5.49], [0.36, 8.75, 4.55], [9.96, 9.6, 10.42], [1.86, 10.25, 5.81], [8.41, 2.17, 3.67], [6.94, 6.75, 8.27], [0.44, 5.25, 6.34], [6.22, 3.88, 4.2], [3.22, 7.8, 4.85], [3.36, 5.42, 6.41], [0.92, 0.61, 3.5], [4.78, 9.02, 1.76], [2.83, 1.27, 9.18], [4.4, 3.01, 7.13], [5.01, 5.1, 8.54], [6.78, 3.92, 6.96], [2.66, 6.02, 9.15], [8.39, 7.26, 10.32], [8.88, 9.8, 3.43], [5.84, 9.99, 8.32], [4.6, 6.06, 3.38], [7.34, 8.48, 6.3], [8.27, 9.11, 8.54], [0.09, 1.4, 1.08], [3.96, 10.18, 4.29], [9.64, 3.01, 7.01], [8.54, 4.39, 5.1], [0.09, 5.79, 8.88], [2.39, 0.37, 1.21]], "Si": [[3.17, 9.38, 5.44], [5.24, 2.74, 0.39], [1.78, 3.84, 3.69], [0.4, 3.65, 6.24], [7.89, 4.31, 1.21], [7.99, 7.78, 7.63], [3.93, 8.13, 0.65], [9.66, 8.37, 3.53], [1.61, 2.26, 8.68], [4.44, 9.24, 8.33], [8.52, 8.91, 10.2], [5.49, 6.56, 8.94], [6.95, 7.4, 0.7], [7.02, 7.58, 4.88], [1.36, 5.25, 9.71], [2.27, 3.79, 0.87], [1.35, 1.26, 2.09], [7.02, 4.58, 5.52], [9.93, 0.74, 10.28], [0.56, 10.34, 4.91], [3.43, 0.44, 10.46], [5.56, 3.68, 8.02], [3.18, 3.67, 6.32], [0.22, 6.45, 7.39], [8.9, 6.22, 2.7], [9.63, 1.4, 7.31], [1.48, 6.53, 2.12], [9.31, 3.55, 3.92]]}}, "density": {"method": "The volume that VASP's r²SCAN+rVV10 gave after the learned potential's quench.", "known_error": "It was 4% from the measured density (root mean square) in 45 oxide glasses and dense films.", "g_per_cm3": 2.83}, "thermal_conductivity": {"method": "Calculated by the harmonic theory of Allen and Feldman, in r²SCAN+rVV10 without spin, by our plane-wave PAW DFT code. That relaxed the cell's atoms again at its volume, to 0.003 eV/Å, and found its force constants by perturbation theory, at 500 eV and Γ. They were interpolated to 4×4×4 wavevectors, with the long-ranged forces of the Born charges. A mode's diffusivity sums its couplings to the others by the heat flux, and we gave that sum's delta function a Gaussian's standard deviation of 1.7 meV, which is four spacings of the lower half of the modes. The modes have Bose–Einstein statistics, and the structure is frozen at every temperature. Anharmonicity, the long free paths of sound waves, any electrons' heat and a film's interfaces are left out.", "known_error": "It usually reads low, and it failed its check on films. For about 55 bulk oxide glasses at room temperature, it gave a median 0.8 of the measured value, and 0.65 to 1.1 for eight in ten. About a quarter of those were measured as diffusivities, which we multiplied by our own heat capacities. For 19 oxide and nitride films the median was 0.8 too, but that range was 0.5 to 1.6, and it predicted the changes between one laboratory's films no better than assuming none. In–Zn and In–Ga–Zn oxides read 0.45 to 0.75, and no oxide of Hf or Zr could be checked. Other temperatures are nearly unchecked, and the cold values can be much lower still, as Si₃N₄'s was at 100 K.", "at_300_k_w_per_m_k": 1.14, "along_x_y_and_z_at_300_k_w_per_m_k": [1.19, 1.03, 1.2], "by_temperature_w_per_m_k": {"100 K": 0.455, "150 K": 0.705, "200 K": 0.894, "250 K": 1.04, "300 K": 1.14, "400 K": 1.29, "500 K": 1.37, "600 K": 1.43}}, "dielectric_response": {"method": "Perturbation theory in r²SCAN+rVV10 by our DFT code, on a shifted 2×2×2 mesh, with the ions' part from the harmonic modes at Γ. One soft mode can dominate that part in a cell.", "known_error": "These weren't themselves checked against measurements. In 356 oxide cells both constants were a median 2% above those of a method in VASP, whose static constant erred by about 25% against measured oxides. That one was 1.6 to 1.8 times too high for five of nine films with much La or Zr, and only 0.4 to 0.6 of the four highest measured constants, those of Nb₂O₅, SrTa₂O₆, LaLuO₃ and a bismuth borate.", "electronic_dielectric_constant": 3.04, "static_dielectric_constant": 6.71, "mean_born_charges_e": {"Al": 2.75, "N": -2.17, "O": -1.82, "Si": 3.2}}, "run_times": ["r²SCAN+rVV10 relaxation, perturbation theory with a field and Allen–Feldman sums in our DFT code (98 atoms): 348 s on 16 vCPUs (AMD EPYC)."]}